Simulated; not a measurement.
{"formula": "RbK2AuO2", "space_group": "Pnnm", "property": "effective masses", "method": {"name": "r²SCAN without spin–orbit coupling or phonons, as the bare bands' conductivity masses, averaged over each edge's carriers at 300 K", "program": "The DFT code and BoltzTraP2 26.3.1", "known_error": "We have no test on bands as narrow as its holes', whose masses depend strongly on the functional, and whose real carriers often hop as small polarons, while in our tests the electrons' masses of 12 semiconductors were 8% off HSE06's."}, "notes": ["A carrier's mass is the harmonic mean over directions.", "The distance to the next band is the least at one k-point, among the states within 0.1 eV of the edge.", "Spin–orbit coupling on its heavy atoms can change the masses markedly.", "Coordinates of k are in the reciprocal axes of the conventional cell.", "The remaining notes are on the crystal's structure and ground state.", "In our tests on compounds of Rh, Ir, Pd, Pt or Au with oxygen or a halogen, the gap in r²SCAN was typically 30 to 50% narrower than HSE06's, which may itself be too wide.", "With spin–orbit coupling a gap in r²SCAN is usually too narrow, so it needn't be nearer the real one than the gap without."], "values": {"electron_mass_mₑ": 1.0, "electron_masses_by_direction_mₑ": {"along c": 0.54, "along a": 1.1, "along b": 4.0}, "electron_density_of_states_mass_mₑ": 2.3, "effective_density_of_conduction_states_at_300_K_per_cm3": 8.9e+19, "conduction_bottom_at": "near k = (0, 0.01, 0.46)", "distance_to_the_next_conduction_band_eV": 0.0, "hole_mass_mₑ": 14, "hole_masses_by_direction_mₑ": {"along a": 12, "along c": 13, "along b": 16}, "hole_density_of_states_mass_mₑ": 19, "effective_density_of_valence_states_at_300_K_per_cm3": 2.1e+21, "valence_top_at": "zone-boundary point k = (0, 0.5, 0.5)", "distance_to_the_next_valence_band_eV": 0.0}, "structure": {"cell": {"a": 5.889, "b": 10.812, "c": 4.379}, "sites": [["Rb", "2a", 0, 0, 0], ["K", "4g", 0.4007, 0.2364, 0], ["Au", "2c", 0, 0.5, 0], ["O", "4g", 0.2462, 0.6286, 0]], "relaxed_in": "r²SCAN", "starting_structure": "a calculated one, made by putting other elements into a structure from the Materials Project or the Crystallography Open Database and relaxing it with the learned potential PET-OMat"}, "ground_state": {"method": "r²SCAN", "program": "dft", "energy_above_hull_meV_per_atom": 3, "magnetic_order": "none"}, "notes_on_the_results": {"notes": ["Two bands meet at the valence top, to within 5 meV."]}, "run_times": {"this_property": ["r²SCAN single point with band energies, 2 runs (12 atoms, 36 k-points): 8 s (bands at 1 k-point) and 13 s (bands at 46 k-points) on 4 vCPUs (AMD EPYC).", "r²SCAN single point with band energies, 5 runs (12 atoms, 36 k-points): from 6 s (bands at 241 k-points) to 28 s (bands at 320 k-points) on 16 vCPUs, summing to 67 s.", "BoltzTraP2, band interpolation and Boltzmann transport (12 atoms, 6 bands, 749 irreducible k-points): 25 s on 4 vCPUs (AMD EPYC).", "Together these used 21 vCPU-minutes."]}}